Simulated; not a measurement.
{"formula": "Na2Ni2NpSe4", "space_group": "P-1", "property": "effective masses", "method": {"name": "r²SCAN without spin–orbit coupling or phonons, as the bare bands' conductivity masses, averaged over each edge's carriers at 300 K", "program": "The DFT code and BoltzTraP2 26.3.1", "known_error": "We have no test on magnets or on f bands, whose masses depend strongly on the functional."}, "notes": ["A carrier's mass is the harmonic mean over directions.", "The distance to the next band is the least at one k-point, among the states within 0.1 eV of the edge.", "The moments are held in their order, which a real crystal may have lost at 300 K. Another order, even of nearly the same energy, can halve or double a heavy mass.", "In reality an actinide's 5f bands are much changed by spin–orbit coupling and by correlation, which are left out, so the figures for any edge that is made of them are only a rough guide.", "The remaining notes are on the crystal's structure and ground state.", "A partly filled 5f shell has several states in r²SCAN, and a calculation can end in one that is up to 0.1 eV per atom above the lowest, with another gap and another ranking of the magnetic orders. An order of the 5f electrons can distort a crystal far more here than it really does: in our tests it strained a cubic one by 3.5%.", "The ground state's moments on neptunium are the spins alone, without the orbital moments that spin–orbit coupling brings. The real moments on neptunium, and their order, may be quite different, or they may vanish.", "r²SCAN puts the filled 5f levels of neptunium too high and the empty ones too low, so the real gap may be much wider than r²SCAN's.", "r²SCAN can choose the wrong magnetic order, or give one to a crystal that really has none."], "caution": "Some of these results are doubtful; see the notes after them.", "values": {"electron_mass_mₑ": 2.5, "electron_masses_by_direction_mₑ": {"at 19° from a": 1.2, "at 15° from the normal to the ab plane": 4.2, "at 15° from [110]": 6.3}, "electron_density_of_states_mass_mₑ": 3.1, "effective_density_of_conduction_states_at_300_K_per_cm3": 1.3e+20, "distance_to_the_next_conduction_band_of_its_spin_eV": 0.14, "hole_mass_mₑ": 2.6, "hole_masses_by_direction_mₑ": {"at 2° from [1−10]": 1.4, "at 34° from [10−1]": 3.3, "at 20° from the normal to the ab plane": 8.0}, "hole_density_of_states_mass_mₑ": 3.9, "effective_density_of_valence_states_at_300_K_per_cm3": 1.9e+20, "distance_to_the_next_valence_band_of_its_spin_eV": 0.0}, "structure": {"cell": {"a": 3.934, "b": 7.517, "c": 7.554, "alpha": 111.73, "beta": 91.2, "gamma": 104.9}, "sites": [["Na", "2i", 0.127, 0.2583, 0.5671], ["Ni", "2i", 0.3364, 0.6169, 0.0027], ["Np", "1a", 0, 0, 0], ["Se", "2i", 0.2014, 0.4203, 0.2015], ["Se", "2i", 0.4886, 0.9586, 0.2521]], "relaxed_in": "r²SCAN", "starting_structure": "a calculated one from the Alexandria database"}, "ground_state": {"method": "r²SCAN", "program": "dft", "energy_above_hull_meV_per_atom": 72, "magnetic_order": "antiferromagnetic"}, "notes_on_the_results": {"notes": ["The gap of these bands, 0.46 eV, is well under HSE06's, 1.30, so their edges may be other states than the real ones, or have other shapes.", "The real crystal may be a metal, without these band edges.", "The magnetic cell is twice as large as the crystal's primitive cell. That folds the bands, so the next band can be the same one, brought from another wavevector.", "The remaining notes are on the crystal's structure and ground state.", "The crystal's relaxation began in space group C2/m with 9 atoms in the primitive cell, and didn't keep that symmetry.", "Against the structure on which the magnetic orders were first compared, the lowest one's relaxation strains the crystal by up to 2.2% and shifts atoms by up to 0.12 Å.", "The ground state's band edges weren't searched for again with spin–orbit coupling, so its gap with that may be too wide."]}, "run_times": {"this_property": ["r²SCAN single point with band energies, 5 runs (18 atoms, 320 k-points, spin-polarised): from 3.6 min (bands at 283 k-points) to 13 min (bands at 320 k-points) on 16 vCPUs, summing to 41 min.", "BoltzTraP2, band interpolation and Boltzmann transport (18 atoms, 16 bands, 590 irreducible k-points): 8 s on 4 vCPUs (AMD EPYC).", "Together these used 11 vCPU-hours."]}}